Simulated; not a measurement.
{"formula": "Cs2TeOF4", "space_group": "Cmcm", "property": "orbital make-up of the electronic states", "method": {"name": "r²SCAN, with Löwdin's projections of the states", "program": "our DFT code", "known_error": "In our tests on 61 crystals, our DFT code and VASP agreed within 0.05 eV on a centre and 1 point on a share nine times in ten, but another choice of orbitals often changes a share by 10 to 60% of itself, and typically moves a centre by 0.1 eV, or by 0.3 for an early metal's d and 0.7 for a metal's p."}, "notes": ["Our DFT code projects the states on free atoms' orbitals, made orthogonal by Löwdin's method, and our own script averages over energy, so counts and shares are approximate.", "A shell's centre is the mean energy of the middle 80% of its filled states, over all its element's atoms, and its marks are the means around their 10% and 90% points. Its count includes its share of the bonds, so a formally empty shell has one too.", "What a shell has below the lowest energy that is counted, as in the 2s bands of N, O and F, is left out, so its count can be short.", "Energies are from the valence-band top, and states are counted down to −12 eV, or −17 for Cs 5p and Te 5s. A shell may have gaps between its marks, so its centre is a mean and needn't be a level. Weight in a distant band can pull a mark far out, and the centre too.", "The shares of the highest filled and the lowest empty state are means over any states that are degenerate with them. Those within 0.3 eV can differ, since a flatter band nearby can outweigh that state.", "The rest of the states lies in shells that aren't named, such as most elements' outer s, or in no orbital, as between the atoms. Most metals' empty p shells aren't projected on, so their neighbours' counts and shares take in part of that weight.", "The empty d shell of Cs isn't projected on, so the other atoms' shares take in part of that weight.", "These states are calculated without spin–orbit coupling, which would split Cs 5p and Te 5p.", "The remaining notes are on the crystal's structure and ground state.", "The gap of a halide in r²SCAN is typically 25 to 35% too narrow, by our tests."], "values": {"filled_shells": {"Cs 5p": {"electrons_per_atom": 6.0, "centre_eV": -5.77, "lower_mark_eV": -6.2, "upper_mark_eV": -4.6}, "Te 5s": {"electrons_per_atom": 1.4, "centre_eV": -7.07, "lower_mark_eV": -9.1, "upper_mark_eV": -0.1}, "Te 5p": {"electrons_per_atom": 1.7, "centre_eV": -3.53, "lower_mark_eV": -6.0, "upper_mark_eV": -0.1}, "O 2p": {"electrons_per_atom": 5.0, "centre_eV": -0.69, "lower_mark_eV": -3.5, "upper_mark_eV": 0.0}, "F 2p": {"electrons_per_atom": 5.7, "centre_eV": -2.81, "lower_mark_eV": -5.1, "upper_mark_eV": -1.5}}, "shares_within_0.3_eV_of_the_valence_band_top_percent": {"O 2p": 57, "F 2p": 25, "Te 5p": 7, "Te 5s": 6, "the rest": 4}, "shares_within_0.3_eV_of_the_conduction_band_bottom_percent": {"Te 5p": 54, "F 2p": 15, "O 2p": 7, "Te 5s": 1, "the rest": 24}, "shares_of_the_highest_filled_state_percent": {"O 2p": 83, "F 2p": 11, "Te 5p": 2, "the rest": 4}, "shares_of_the_lowest_empty_state_percent": {"Te 5p": 50, "F 2p": 14, "O 2p": 7, "Te 5s": 1, "the rest": 28}}, "structure": {"cell": {"a": 6.692, "b": 14.465, "c": 7.241}, "sites": [["Cs", "4c", 0, 0.0597, 0.25], ["Cs", "4c", 0, 0.741, 0.25], ["Te", "4c", 0, 0.3927, 0.25], ["O", "4c", 0, 0.2684, 0.25], ["F", "16h", 0.2242, 0.3901, 0.0507]], "relaxed_in": "r²SCAN", "starting_structure": "a measured one from the Crystallography Open Database"}, "ground_state": {"method": "r²SCAN", "program": "our DFT code", "energy_above_hull_meV_per_atom": 0, "magnetic_order": "none"}, "notes_on_the_results": {"notes": ["The highest energy at which Cs 5p holds most of the states is −5.43 eV, and the next band begins 0.40 eV above that."]}, "run_times": {"this_property": ["Our DFT code, r²SCAN single point with density of states (16 atoms, 4×4×4 k-mesh, 648-point k-mesh for the density of states): 27 s on 16 vCPUs (AMD EPYC)."]}}